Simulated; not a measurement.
{"formula": "LaMg2InGa", "space_group": "I4mm", "property": "electric field gradients and quadrupole couplings", "method": {"name": "r²SCAN", "program": "dft", "known_error": "In our tests on 74 crystals, 83 quadrupole couplings of various elements lay typically 10% from the measured ones, and within 25% four times in five, though small ones can be far off."}, "notes": ["The gradients are for atoms at rest. Vzz is the tensor's principal value of largest size. A coupling is the size of eQVzz/h, for the isotope's tabulated quadrupole moment Q (Stone, IAEA, INDC(NDS)-0833, 2021).", "Spin–orbit coupling is left out, which can move the gradients at and beside In. In our tests it moved some heavy elements' by next to nothing, and Bi's in Bi₂Se₃ by over half."], "caution": "Some of these results are doubtful; see the notes after them.", "values": {"sites": {"La": {"Vzz_1e21_V_per_m2": 7.26, "asymmetry": 0.0, "isotope": "139La", "quadrupole_coupling_size_MHz": 36.1, "highest_NQR_line_MHz": 7.75}, "Mg": {"Vzz_1e21_V_per_m2": -0.71, "asymmetry": 0.25, "isotope": "25Mg", "quadrupole_coupling_size_MHz": 3.42, "highest_NQR_line_MHz": 1.01}, "In": {"Vzz_1e21_V_per_m2": -0.16, "asymmetry": 0.0, "isotope": "115In", "quadrupole_coupling_size_MHz": 3.02, "highest_NQR_line_MHz": 0.503}, "Ga": {"Vzz_1e21_V_per_m2": 2.92, "asymmetry": 0.0, "Vzz_axis": "along c (towards a neighbouring In)", "isotope": "69Ga", "quadrupole_coupling_size_MHz": 12.1, "highest_NQR_line_MHz": 6.04}}}, "structure": {"cell": {"a": 4.508, "c": 12.17}, "sites": [["La", "2a", 0, 0, 0], ["Mg", "4b", 0, 0.5, 0.2332], ["In", "2a", 0, 0, 0.3835], ["Ga", "2a", 0, 0, 0.6]], "relaxed_in": "r²SCAN", "starting_structure": "a calculated one from the Open Quantum Materials Database"}, "ground_state": {"method": "r²SCAN", "program": "dft", "energy_above_hull_meV_per_atom": 4, "magnetic_order": "none"}, "notes_on_the_results": {"notes": ["By Löwdin's projections, Ga's p orbital along the axis of Vzz holds 0.96 electrons, and the two across it 1.07 each on average. These counts move charge from anions to cations, so they compare only between sites with like neighbours, and to about 0.03 electron. In our tests an imbalance of under 0.2 electron followed the gradient poorly.", "At La, Mg and In, a coarser mesh of k-points may change the gradient by up to a quarter, or by 0.04 × 10²¹ V/m² where it is small."]}, "run_times": {"this_property": ["r²SCAN single point with electric field gradients, 2 runs (5 atoms): 24 s (1,600 k-points) and 37 s (3,200 k-points) on 4 vCPUs (AMD EPYC).", "r²SCAN single point (5 atoms, 800 k-points): 17 s on 4 vCPUs (AMD EPYC).", "Together these used 5.2 vCPU-minutes."]}}